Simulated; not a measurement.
{"formula": "CsHgF4", "space_group": "C2/c", "property": "effective masses", "method": {"name": "r²SCAN without spin–orbit coupling or phonons, as the bare bands' conductivity masses, averaged over each edge's carriers at 300 K", "program": "The DFT code and BoltzTraP2 26.3.1"}, "notes": ["A carrier's mass is the harmonic mean over directions.", "The distance to the next band is the least at one k-point, among the states within 0.1 eV of the edge.", "Spin–orbit coupling on its heavy atoms can change the masses markedly.", "The moments are held in their order, which a real crystal may have lost at 300 K. Another order, even of nearly the same energy, can halve or double a heavy mass.", "Values are capped at 50 mₑ. A heavier mass is only rough, and the interpolation's noise can make it far too light.", "The remaining notes are on the crystal's structure and ground state.", "r²SCAN can choose the wrong magnetic order, or give one to a crystal that really has none."], "caution": "Some of these results are doubtful; see the notes after them.", "values": {"electron_mass_mₑ": 6.1, "electron_masses_by_direction_mₑ": {"along c": 3.3, "along b": 5.4, "normal to the bc plane": "over 50"}, "electron_density_of_states_mass_mₑ": 13, "effective_density_of_conduction_states_at_300_K_per_cm3": 1.2e+21, "distance_to_the_next_conduction_band_of_its_spin_eV": 0.0, "hole_mass_mₑ": 7.0, "hole_masses_by_direction_mₑ": {"along c": 4.2, "along b": 5.7, "normal to the bc plane": "over 50"}, "hole_density_of_states_mass_mₑ": 12, "effective_density_of_valence_states_at_300_K_per_cm3": 1.1e+21, "distance_to_the_next_valence_band_of_its_spin_eV": 0.0}, "structure": {"cell": {"a": 13.497, "b": 5.577, "c": 6.632, "beta": 107.37}, "sites": [["Cs", "4e", 0, 0.1951, 0.25], ["Hg", "4c", 0.25, 0.25, 0], ["F", "8f", 0.0967, 0.339, 0.9072], ["F", "8f", 0.2041, 0.0436, 0.6447]], "relaxed_in": "r²SCAN", "starting_structure": "a calculated one from the Alexandria database"}, "ground_state": {"method": "r²SCAN", "program": "dft", "energy_above_hull_meV_per_atom": 0, "magnetic_order": "antiferromagnetic"}, "notes_on_the_results": {"notes": ["Electrons: 3.34 mₑ along c, 5.36 along b and 310 normal to the bc plane, with a harmonic mean of 6.13. Their density-of-states mass, with all bands and valleys, is 13.2 mₑ. At the edge's own wavevector, the next band of its spin lies 0.05 eV higher. Among the states within 0.1 eV of the edge, that vertical distance falls to zero.", "Holes: 4.25 mₑ along c, 5.66 along b and 59 normal to the bc plane, with a harmonic mean of 6.99. Their density-of-states mass, with all bands and valleys, is 12.2 mₑ. At the edge's own wavevector, the next band of its spin lies 0.08 eV lower. Among the states within 0.1 eV of the edge, that vertical distance falls to zero.", "The gap of these bands, 0.88 eV, is well under HSE06's, 2.14, so their edges may be other states than the real ones, or have other shapes.", "The magnetic cell is twice as large as the crystal's primitive cell. That folds the bands, so the next band can be the same one, brought from another wavevector.", "The remaining notes are on the crystal's structure and ground state.", "At its size, the gap in r²SCAN is typically 20 to 40% too narrow, by our tests, and can be under half the real one."], "on_the_method": {"known_error": "We have no test on magnets or on bands as narrow as its electrons' and holes', whose masses depend strongly on the functional, and whose real carriers often hop as small polarons."}}, "run_times": {"this_property": ["r²SCAN single point with band energies, 6 runs (24 atoms, 96 k-points, spin-polarised): from 28 s (bands at 39 k-points) to 3.2 min (bands at 320 k-points) on 16 vCPUs, summing to 8.3 min.", "BoltzTraP2, band interpolation and Boltzmann transport (24 atoms, 8 bands, 538 irreducible k-points): 4 s on 4 vCPUs (AMD EPYC).", "Together these used 2.2 vCPU-hours."]}}